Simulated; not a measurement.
{"formula": "BaCaMoF7", "space_group": "P2_1/c", "property": "band gap", "method": {"name": "HSE06, without phonons or spin–orbit coupling", "program": "dft", "known_error": "In our one test on a magnet of a 4d or 5d metal HSE06's gap was about 2 eV wider than the measured one, and in 44 magnetic insulators of 3d metals it missed by 0.7 eV on average."}, "notes": ["The least direct gap is taken within one spin.", "Excitations within a partly filled d shell can absorb light far below this gap.", "An atomic sphere holds only a third to three quarters of a 4d or 5d ion's spin.", "Coordinates of k are in the reciprocal axes of the conventional cell.", "The remaining notes are on the crystal's structure and ground state.", "The gap in r²SCAN+U may be too narrow, but a U on Mo or W can also open a gap in a crystal that is really a metal.", "r²SCAN+U can choose the wrong magnetic order, or give one to a crystal that really has none."], "caution": "The crystal's structure or ground state is in some doubt; see the notes after the results.", "structure": {"cell": {"a": 5.709, "b": 10.952, "c": 9.654, "beta": 90.91}, "sites": [["Ba", "4e", 0.2264, 0.1512, 0.4772], ["Ca", "4e", 0.198, 0.5724, 0.3594], ["Mo", "4e", 0.3063, 0.6558, 0.704], ["F", "4e", 0.0053, 0.7432, 0.7758], ["F", "4e", 0.086, 0.5177, 0.1476], ["F", "4e", 0.1581, 0.508, 0.602], ["F", "4e", 0.2137, 0.7361, 0.519], ["F", "4e", 0.3869, 0.1067, 0.8908], ["F", "4e", 0.4139, 0.5577, 0.8746], ["F", "4e", 0.4891, 0.6928, 0.2749]], "relaxed_in": "r²SCAN+U (U = 2.7 eV on Mo)", "starting_structure": "a calculated one from the Alexandria database"}, "values": {"band_gap_eV": 4.47, "gap_type": "between opposite spins", "valence_top_at": "zone-boundary point k = (0.5, 0.5, 0)", "conduction_bottom_at": "zone-boundary point k = (0.5, 0, −0.5)", "least_direct_gap_eV": 4.93, "least_direct_gap_at": "zone-boundary point k = (0.5, 0, 0)", "sizes_of_the_largest_moments_within_atomic_spheres_μB": {"Mo": 1.73}}, "ground_state": {"method": "r²SCAN+U", "program": "dft", "energy_above_hull_meV_per_atom": 24, "band_gap_eV": 4.95, "magnetic_order": "ferromagnetic", "kind_of_order_is_decided_in_this_method": false}, "notes_on_the_results": {"notes": ["The valence top is in the majority spin, and the conduction bottom in the other.", "The remaining notes are on the crystal's structure and ground state.", "The magnetic order is undecided, since the lowest states are too close to rank with confidence."]}, "run_times": {"this_property": ["HSE06 single point with band energies (40 atoms, 8 k-points, bands at 5 k-points, spin-polarised): 78 s on 16 vCPUs (AMD EPYC).", "PBEsol+U single point (40 atoms, 4 k-points, spin-polarised): 22 s on 4 vCPUs (AMD EPYC).", "HSE06 single point (40 atoms, 8 k-points, spin-polarised): 57 s on 16 vCPUs (AMD EPYC).", "Together these used 37 vCPU-minutes."]}}